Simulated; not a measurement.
{"formula": "Nb5Mo3", "space_group": "P4/mmm", "property": "electric field gradients and quadrupole couplings", "method": {"name": "r²SCAN", "program": "dft", "known_error": "In our tests on 74 crystals, 83 quadrupole couplings of various elements lay typically 10% from the measured ones, and within 25% four times in five, though small ones can be far off."}, "caution": "Some of these results are doubtful; see the notes after them.", "values": {"sites": null}, "structure": {"cell": {"a": 3.232, "c": 13.038}, "sites": [["Nb", "1a", 0, 0, 0], ["Nb", "2g", 0, 0, 0.2435], ["Nb", "2h", 0.5, 0.5, 0.379], ["Mo", "1b", 0, 0, 0.5], ["Mo", "2h", 0.5, 0.5, 0.1246]], "relaxed_in": "r²SCAN", "starting_structure": "a calculated one from the Open Quantum Materials Database"}, "ground_state": {"method": "r²SCAN", "program": "dft", "energy_above_hull_meV_per_atom": 0, "magnetic_order": "none"}, "notes_on_the_results": {"notes": ["The gradients are for atoms at rest. Vzz is the tensor's principal value of largest size, in 10²¹ V/m², and η its asymmetry. C_Q is the size of eQVzz/h, for ⁹³Nb, which has spin 9/2 and Q = −320 mb (Stone, IAEA, INDC(NDS)-0833, 2021). A site's number counts its element's sites in the structure's order. None is given as a value, since a gradient at Nb didn't settle.", "At Nb1, Vzz = −1.44 along c and η = 0, so ⁹³Nb has C_Q = 11.2 MHz and its highest NQR line at 1.86 MHz.", "At Nb2, Vzz = +0.69 along c and η = 0, so ⁹³Nb has C_Q = 5.32 MHz and its highest NQR line at 0.887 MHz. A coarser mesh of k-points changes it by 5%.", "The gradient at Nb3 didn't settle, since its Vzz of about −0.20 changes by 0.07 on a coarser mesh of k-points.", "By Löwdin's projections, Nb1's d orbitals hold 4.24 electrons, and dxy + dx²−y² − (dxz + dyz)/2 − dz² is −0.02, with z along the axis of Vzz; Nb2's d orbitals hold 4.30 electrons, and dxy + dx²−y² − (dxz + dyz)/2 − dz² is 0.00, with z along the axis of Vzz. These counts move charge from anions to cations, so they compare only between sites with like neighbours, and to about 0.03 electron. A positive imbalance makes Vzz more positive, but uneven p orbitals, which aren't counted, often outweigh it.", "Vzz at other sites: Mo1 +0.22, Mo2 +0.05. Vzz at Mo is unsure, since it changes much with the k-points.", "At another element's site that isn't called unsure, a coarser mesh of k-points may change the gradient by up to a quarter, or by 0.04 × 10²¹ V/m² where it is small."]}, "run_times": {"this_property": ["r²SCAN single point with electric field gradients (8 atoms, 2,888 k-points): 11 s on 16 vCPUs (AMD EPYC).", "r²SCAN single point with electric field gradients (8 atoms, 1,350 k-points): 16 s on 4 vCPUs (AMD EPYC).", "r²SCAN single point (8 atoms, 676 k-points): 13 s on 4 vCPUs (AMD EPYC).", "Together these used 4.9 vCPU-minutes."]}}